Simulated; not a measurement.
{"formula": "Pb4(BO3)2(SO4)", "space_group": "P2_1/c", "property": "the band gap in LAK, TASK, mTASK or HLE17, semilocal stand-ins for a hybrid", "method": {"name": "a meta-GGA made for gaps, starting from the crystal as relaxed in r²SCAN", "program": "VASP 6.6.1", "settings": {"functional": "HLE17"}, "run_in": "HLE17", "in_general": "Each meta-GGA is self-consistent on the ground state's structure and magnetic order, without spin–orbit coupling. Against measured gaps, our mean signed errors for s–p semiconductors and for insulators over 4.5 eV were: TASK +0.1 and −0.5 eV, mTASK +0.4 and +0.5, LAK −0.2 and −2.4, HLE17 −0.3 and −1.7, and r²SCAN −0.6 and −2.5. All were low for oxides with empty d shells, and TASK averaged −0.7 in oxides and fluorides. VASP gives the levels, and our own scripts find the band edges. Any check in GPAW calls Libxc through a wrapper of our own for LAK and HLE17, and makes some of its PAW files afresh.", "caveats": ["HLE17's authors scaled its exchange and correlation empirically, partly to match semiconductors' measured band gaps, and this crystal may have been among those used."]}, "values": {"band_gap_in_HLE17_in_eV": 4.12, "excess_of_the_least_direct_gap_over_the_band_gap_in_HLE17_in_eV": 0.09}, "structure": {"cell": {"a": 6.983, "b": 15.913, "c": 9.572, "beta": 109.64}, "sites": [["Pb", "4e", 0.0023, 0.1816, 0.4241], ["Pb", "4e", 0.138, 0.062, 0.7944], ["Pb", "4e", 0.35, 0.0682, 0.2014], ["Pb", "4e", 0.4535, 0.6718, 0.9118], ["B", "4e", 0.2044, 0.2447, 0.2267], ["B", "4e", 0.267, 0.5025, 1.0003], ["S", "4e", 0.289, 0.6326, 0.5109], ["O", "4e", 0.0594, 0.2015, 0.7439], ["O", "4e", 0.0925, 0.5961, 0.5051], ["O", "4e", 0.1819, 0.5095, 0.8475], ["O", "4e", 0.2316, 0.0676, 0.5736], ["O", "4e", 0.257, 0.2445, 0.1014], ["O", "4e", 0.2835, 0.1828, 0.3337], ["O", "4e", 0.2983, 0.7236, 0.5514], ["O", "4e", 0.3173, 0.624, 0.3649], ["O", "4e", 0.3904, 0.5667, 0.0764], ["O", "4e", 0.4569, 0.5898, 0.6287]], "relaxed_in": "r²SCAN", "starting_structure": "a measured one from the Crystallography Open Database"}, "notes_on_the_results": {"notes": ["Band gap in HLE17, by VASP, on the structure that r²SCAN gave: 4.12 eV, indirect, from the zone-boundary point k = (0, 0.5, 0.5) to Γ. The least direct gap is 4.21 eV, at Γ. Here k is in the reciprocal axes of the conventional cell.", "Band gap in r²SCAN itself, by our DFT code in the ground state: 3.49 eV, indirect, from the zone-boundary point k = (0, 0.5, 0.5) to Γ."]}, "run_times": {"this_calculation": ["VASP, HLE17 ground state and band-edge search (68 atoms, 12 k-points): 2.5 h on 16 vCPUs (AMD EPYC)."]}}